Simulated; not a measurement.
{"series": "Er on Bi's site in different crystals", "what_changes": "the host, in order of its band gap", "about": "These values are gathered from the members' own records, and the series may have further members that aren't given here. A pair of members is compared in the methods that have both. The methods disagree on it if two put it in opposite orders, each by more than any stated margin, and it's otherwise too close to tell if one is within that margin. Signs are counted likewise. A percentage is null where the mean size is within the margin. Agreement between methods doesn't show that they're right.", "quantities": [{"quantity": "formation energy from the elements at 0 K, with the Fermi level in mid-gap, in eV", "methods_and_checks": ["The guest comes from its element at 0 K, and any atom that it replaces returns to its own, so no compound limits their chemical potentials. The Fermi level is in the middle of HSE06's gap, and each method has its own lowest charge there. The elements have r²SCAN's structures and magnetic orders in each method, but for weak moments and moves worth under 0.05 eV, and any change that r²SCAN found in a larger supercell is added in each. Unless it's noted otherwise, the r²SCAN and rev-vdW-DF2 values are VASP's, shifted by our DFT code's difference from it on single points in r²SCAN. The HSE06 value comes from the same code and supercells as its levels, with no dispersion forces. The rev-vdW-DF2 value comes from single points in VASP on r²SCAN's structures and spins, at each charge within 0.5 eV of the lowest in r²SCAN. HSE06's and rev-vdW-DF2's formation energies haven't been checked against measurements."], "members": [{"member": "BiSbTe3 (P2/m)", "note": "The 4f electrons of Er are held in the core, in the metal too, which may move all these values alike by some tenths of an eV. Its 4f electrons are held in the core.", "r²SCAN+rVV10": -3.19, "HSE06": -3.31, "rev-vdW-DF2": -2.68}, {"member": "Bi2Se3 (R-3m)", "note": "The 4f electrons of Er are held in the core, in the metal too, which may move all these values alike by some tenths of an eV. Its 4f electrons are held in the core.", "r²SCAN+rVV10": -4.09, "HSE06": -4.2, "rev-vdW-DF2": -3.57}, {"member": "Bi2Te3 (R-3m)", "note": "The 4f electrons of Er are held in the core, in the metal too, which may move all these values alike by some tenths of an eV. Its 4f electrons are held in the core.", "r²SCAN+rVV10": -3.19, "HSE06": -3.32, "rev-vdW-DF2": -2.6}, {"member": "SrBi2Ta2O9 (Cmc2_1)", "note": "The shift of VASP's values is 0.23 eV upwards. The 4f electrons of Er are held in the core, in the metal too, which may move all these values alike by some tenths of an eV. Its 4f electrons are held in the core.", "r²SCAN": -5.76, "HSE06": -5.88, "rev-vdW-DF2": -5.3}], "agreement": {"margin": 0.1, "all methods": {"on_each_member's_sign": {"agree": 4, "disagree": 0}, "on_each_pair's_order": {"agree": 5, "disagree": 0, "too_close_to_tell": 1}}, "rev-vdW-DF2 against HSE06": {"on_each_member's_sign": {"agree": 4, "disagree": 0}, "on_each_pair's_order": {"agree": 5, "disagree": 0, "too_close_to_tell": 1}, "mean_difference": 0.64, "mean_absolute_difference_as_percent_of_the_mean_size": 15.3, "mean_absolute_difference_in_changes_between_members_as_percent_of_their_mean_size": 4.9}, "r²SCAN+rVV10 against HSE06": {"on_each_member's_sign": {"agree": 3, "disagree": 0}, "on_each_pair's_order": {"agree": 2, "disagree": 0, "too_close_to_tell": 1}, "mean_difference": 0.12, "mean_absolute_difference_as_percent_of_the_mean_size": 3.3, "mean_absolute_difference_in_changes_between_members_as_percent_of_their_mean_size": 2.2}}}]}